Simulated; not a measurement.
{"formula": "Ca2Fe7O11", "space_group": "C2/m", "property": "relaxed structure and formation energy", "method": {"name": "r²SCAN+U (U = 2.5 eV on Fe)", "program": "dft", "known_error": "On oxides and halides with a U in our tests, it missed measured formation enthalpies by 0.03 eV per atom and volumes by 1% on average. Its competing phases and elements may have used any of our builds. Put on one zero, their energies agreed within 0.13 meV per atom in nine of ten, but about one magnetic run in fifty ended in another state."}, "notes": ["The hull is built from a list of measured and predicted phases of these elements, in the same method. Most of those were relaxed by a learned potential and then loosely by DFT, which in a few left the potential's cell as it was.", "The energies of the metals with a U, and of O₂, F₂ and Cl₂, each have a shift that is fitted to measured formation enthalpies.", "A label such as Fe1 counts that element's sites, in the structure's order.", "The formation energy is relative to fcc Ca, Fe's fitted energy and O₂'s fitted energy.", "Our list of phases has no other structure of this formula, so none was compared.", "Its gap is called direct or indirect in the zone of the magnetic cell, which is twice as large as the crystal's primitive cell and folds its bands.", "In our tests on oxides, the gap in r²SCAN with a U missed measured ones by 0.5 eV on average, and was about as often too wide as too narrow.", "r²SCAN+U can choose the wrong magnetic order, or give one to a crystal that really has none."], "caution": "Some of these results are doubtful; see the notes after them.", "values": {"formation_energy_eV_per_atom": -1.959, "energy_above_hull_meV_per_atom": 13, "band_gap_eV": 0.42, "gap_is_direct": false, "least_direct_gap_eV": 0.8, "density_g_per_cm3": 5.03, "volume_Å3_per_atom": 10.67, "magnetic_order": "antiferromagnetic", "kind_of_order_is_decided_in_this_method": true, "net_moment_μB_per_formula_unit": 0.0, "dimensions_of_bonding": 3, "is_polar": false, "nearest_neighbours_Å": {"Fe–O": 1.92, "Ca–O": 2.29}, "neighbours": {"Ca": "8 O (6 at 2.29 to 2.42 and 2 at 2.75 to 2.80 Å)", "Fe1": "6 O (2 at 1.95 and 4 at 2.27 Å, the nearest two 180° apart) [FeO₆ octahedron, uneven bonds, angles 84 to 96°]", "Fe2": "6 O at 1.98 to 2.26 Å [FeO₆ octahedron, uneven bonds, angles 84 to 95°]", "Fe3 and Fe4": "6 O at 1.92 to 2.23 Å [FeO₆ octahedron, uneven bonds, angles 84 to 97°]", "O1": "6 Fe (4 at 2.18 and 2 at 2.20 Å)", "O2 and O3": "3 Fe at 1.95 to 2.07 Å and 2 Ca at 2.41 to 2.42 Å", "O4 and O6": "5 Fe at 2.06 to 2.27 Å and 1 Ca at 2.75 to 2.80 Å", "O5": "2 Fe at 1.92 Å (132° apart) and 2 Ca at 2.29 Å"}, "shortest_distances_of_other_pairs_Å": {"Fe–Fe": 3.01, "Ca–Ca": 3.03, "Ca–Fe": 3.13}, "lowest_mixture_of_other_formulas": [{"formula": "CaFe3O5", "space_group": "Cmcm", "share_of_atoms": 0.9, "formation_energy_eV_per_atom": -2.031, "structure_is_from": "the Materials Project"}, {"formula": "Fe3O4", "space_group": "Imma", "share_of_atoms": 0.087, "formation_energy_eV_per_atom": -1.65, "structure_is_from": "the Materials Project"}, {"formula": "Fe", "share_of_atoms": 0.013}], "energy_above_that_mixture_meV_per_atom": 13}, "structure": {"cell": {"a": 10.196, "b": 3.03, "c": 14.115, "beta": 101.69}, "sites": [["Ca", "4i", 0.4107, 0, 0.7743], ["Fe", "2a", 0, 0, 0], ["Fe", "4i", 0.1264, 0, 0.453], ["Fe", "4i", 0.2976, 0, 0.1006], ["Fe", "4i", 0.3726, 0, 0.3544], ["O", "2d", 0, 0.5, 0.5], ["O", "4i", 0.0035, 0, 0.6719], ["O", "4i", 0.0614, 0, 0.8775], ["O", "4i", 0.2352, 0, 0.5938], ["O", "4i", 0.2589, 0, 0.2279], ["O", "4i", 0.3342, 0, 0.9502]], "relaxed_in": "r²SCAN+U (U = 2.5 eV on Fe)", "before_relaxation": {"source": "a calculated one from the Materials Project", "space_group": "C2/m", "cell": {"a": 10.022, "b": 3.059, "c": 14.432, "beta": 100.26}, "sites": [["Ca", "4i", 0.4211, 0, 0.7759], ["Fe", "2a", 0, 0, 0], ["Fe", "4i", 0.1239, 0, 0.4512], ["Fe", "4i", 0.2918, 0, 0.0987], ["Fe", "4i", 0.3614, 0, 0.3526], ["O", "2d", 0, 0.5, 0.5], ["O", "4i", 0.0058, 0, 0.6707], ["O", "4i", 0.0619, 0, 0.8775], ["O", "4i", 0.2473, 0, 0.5873], ["O", "4i", 0.2525, 0, 0.2269], ["O", "4i", 0.3485, 0, 0.9557]]}}, "notes_on_the_results": {"notes": ["DFT reaches this structure both by itself and after a learned potential has taken the relaxation's first steps. No distortion of lower symmetry was looked for, except any that an order of spins or orbitals brings, so the crystal may be unstable against one.", "Through its 8 O, Ca shares faces with 2 Ca, edges with 10 Fe, and corners with 6 Fe. Through its 6 O, each Fe shares edges with 2 to 4 Ca and 7 to 10 Fe, and corners with 0 to 3 Ca and 3 to 4 Fe (Fe–O–Fe 132 to 180°).", "The lowest calculated mixture of competing phases rests on the fitted energy of Fe, with which that metal's compounds are usually off by 0.1 eV for each of its atoms, and seldom by over 0.3. Alloys and other metal-rich compounds of Fe are left out in r²SCAN+U, and one of them might lower the mixture.", "Occupations of the d shells' natural orbitals, out of 1 for each spin, with U = 2.5 eV on Fe: Fe1, majority 1.00 × 2, 0.99 × 2, 0.96 and minority 0.99, 0.17, 0.07, 0.05 × 2; Fe2, majority 1.00 × 2, 0.99 × 2, 0.98 and minority 0.99, 0.16, 0.08, 0.05, 0.04; Fe3, majority 1.00 × 3, 0.99 × 2 and minority 0.28, 0.26, 0.11, 0.10, 0.08; Fe4, majority 1.00 × 3, 0.99 × 2 and minority 0.27 × 2, 0.11, 0.10, 0.08.", "The electrons with a U may settle in several states, and this is the lowest that a search found in this cell."]}, "run_times": {"relaxation_and_ground_state": ["r²SCAN+U single point, 6 runs (20 atoms): from 15 s (90 k-points, light settings) to 61 s (48 k-points, spin-polarised) on 4 vCPUs, summing to 3.4 min.", "r²SCAN+U single point, 65 runs (spin-polarised): from 8 s (20 atoms, 90 k-points, light settings) to 43 s (40 atoms, 96 k-points) on 16 vCPUs (AMD EPYC), summing to 19 min.", "r²SCAN+U search for the lowest filling of the orbitals, 2 runs (20 atoms, 15 k-points, spin-polarised, light settings): 8.0 to 9.9 min each on 4 vCPUs (Intel Xeon).", "r²SCAN+U search for the lowest filling of the orbitals (40 atoms, 15 k-points, spin-polarised, light settings): 25 s on 16 vCPUs (AMD EPYC).", "r²SCAN+U relaxation, 4 runs (spin-polarised): from 27 s (20 atoms, 90 k-points, 7 steps) to 55 s (40 atoms, 60 k-points, 7 steps) on 16 vCPUs (AMD EPYC), summing to 2.7 min.", "r²SCAN+U single point with band energies, 2 runs (40 atoms, 96 k-points, spin-polarised): 54 s (bands at 43 k-points) and 91 s (bands at 104 k-points) on 16 vCPUs (AMD EPYC).", "Together these used 7.8 vCPU-hours."]}}